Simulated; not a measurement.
{"formula": "Na2CeMnS4", "space_group": "Imma", "property": "relaxed structure and formation energy", "method": {"name": "r²SCAN", "program": "dft", "known_error": "On compounds other than oxides and halides in our tests, it missed measured formation enthalpies by 0.06 eV per atom and volumes by 1.6% on average. Its competing phases and elements may have used any of our builds. Put on one zero, their energies agreed within 0.13 meV per atom in nine of ten, but about one magnetic run in fifty ended in another state."}, "notes": ["A learned potential took the relaxation's first steps, and DFT finished it. No distortion of lower symmetry was looked for, except any that an order of spins or orbitals brings, so the crystal may be unstable against one.", "The hull is built from a list of measured and predicted phases of these elements, in the same method. Most of those were relaxed by a learned potential and then loosely by DFT, which in a few left the potential's cell as it was.", "In our tests the cohesive energies of 22 transition metals missed by 0.4 eV per atom on average, and a compound carries its elements' errors in proportion.", "A label such as Na1 counts that element's sites, in the structure's order.", "The formation energy is relative to bcc Na, fcc Ce, antiferromagnetic δ-Mn (lower in r²SCAN than its usual form) and orthorhombic S₈.", "Our list of phases has no other structure of this formula, so none was compared.", "r²SCAN leaves the 4f electron of trivalent Ce at the Fermi level, which can make an insulator a metal. A partly filled 4f shell has several states in r²SCAN, and a calculation can end in one that is up to 0.1 eV per atom above the lowest.", "Its gap is called direct or indirect in the zone of the magnetic cell, which is twice as large as the crystal's primitive cell and folds its bands.", "r²SCAN can choose the wrong magnetic order, or give one to a crystal that really has none."], "caution": "Some of these results are doubtful; see the notes after them.", "structure": {"cell": {"a": 7.72, "b": 8.07, "c": 11.03}, "sites": [["Na", "4a", 0, 0, 0], ["Na", "4c", 0.25, 0.25, 0.25], ["Ce", "4b", 0, 0, 0.5], ["Mn", "4d", 0.25, 0.25, 0.75], ["S", "8h", 0, 0.0281, 0.7437], ["S", "8i", 0.2404, 0.25, 0.507]], "relaxed_in": "r²SCAN", "before_relaxation": {"source": "a calculated one from the Alexandria database", "space_group": "Imma", "cell": {"a": 7.674, "b": 8.107, "c": 11.105}, "sites": [["Na", "4a", 0, 0, 0], ["Na", "4c", 0.25, 0.25, 0.25], ["Ce", "4b", 0, 0, 0.5], ["Mn", "4d", 0.25, 0.25, 0.75], ["S", "8h", 0, 0.0357, 0.745], ["S", "8i", 0.2408, 0.25, 0.5065]]}}, "values": {"formation_energy_eV_per_atom": -1.594, "energy_above_hull_meV_per_atom": 33, "cohesive_energy_eV_per_atom": 4.24, "band_gap_eV": 0.39, "gap_is_direct": true, "least_direct_gap_eV": 0.39, "density_g_per_cm3": 3.57, "volume_Å3_per_atom": 21.48, "magnetic_order": "antiferromagnetic", "kind_of_order_is_decided_in_this_method": true, "net_moment_μB_per_formula_unit": 0.0, "dimensions_of_bonding": 3, "is_polar": false, "nearest_neighbours_Å": {"Mn–S": 2.63, "Ce–S": 2.7, "Na–S": 2.84}, "neighbours": {"Na1": "6 S (2 at 2.84 and 4 at 2.85 Å) [NaS₆ octahedron, angles 85 to 95°]", "Na2": "6 S (2 at 2.84 and 4 at 2.96 Å) [NaS₆ octahedron, angles 81 to 99°]", "Ce": "6 S (2 at 2.70 and 4 at 2.74 Å) [CeS₆ octahedron, angles 85 to 95°]", "Mn": "6 S (4 at 2.63 and 2 at 2.68 Å) [MnS₆ octahedron, angles 86 to 94°]", "S1": "2 Mn at 2.63 Å, 1 Ce at 2.70 Å and 3 Na (1 at 2.84 and 2 at 2.96 Å)", "S2": "1 Mn at 2.68 Å, 2 Ce at 2.74 Å and 3 Na (1 at 2.84 and 2 at 2.85 Å)"}, "shortest_distances_of_other_pairs_Å": {"Na–Na": 3.86, "Na–Ce": 3.86, "Mn–Mn": 3.86, "Na–Mn": 3.92, "Ce–Mn": 3.92}, "lowest_mixture_of_other_formulas": [{"formula": "Na2CeS3", "space_group": "C2/m", "share_of_atoms": 0.75, "formation_energy_eV_per_atom": -1.796, "structure_is_by_analogy": true}, {"formula": "MnS", "space_group": "F-43m", "share_of_atoms": 0.25, "formation_energy_eV_per_atom": -1.12, "structure_is_from": "the Materials Project"}], "energy_above_that_mixture_meV_per_atom": 33}, "notes_on_the_results": {"notes": ["Through its 6 S, Na1 shares edges with 6 Na, 2 Ce and 4 Mn, and corners with 6 Ce. Through its 6 S, Na2 shares edges with 6 Na, 4 Ce and 2 Mn, and corners with 6 Mn. Through its 6 S, Ce shares edges with 6 Na, 2 Ce and 4 Mn, and corners with 6 Na. Through its 6 S, Mn shares edges with 6 Na, 4 Ce and 2 Mn, and corners with 6 Na.", "The MnS in the mixture lies 45 meV per atom below its usual form, which is in space group Fm-3m (COD 9008675).", "Without a U, the gap in r²SCAN of a compound with moments on an open d shell can be several times too narrow.", "Its Ce comes out tetravalent, with no moment, which is doubtful in a compound without N, O, F or Cl: in our tests Ce was trivalent in all 30 such compounds that had a gap and a measured structure, though most of their formulas ask for that. So the real crystal, if it exists, may have moments on Ce, and then a narrower gap or none, whatever the method's usual error."]}, "run_times": {"relaxation_and_ground_state": ["The learned potential PET-OMat, first guess at the structure, which DFT may not use (16 atoms): 8 s on 4 vCPUs (Intel Xeon).", "r²SCAN single point, 3 runs (16 atoms, spin-polarised): from 26 s (3×3×3 k-mesh) to 37 s (4×4×4 k-mesh, light settings) on 4 vCPUs (Intel Xeon), summing to 97 s.", "r²SCAN single point, 9 runs (spin-polarised): from 7 s (16 atoms, 128 k-points) to 61 s (32 atoms, 64 k-points) on 16 vCPUs, summing to 4.1 min.", "r²SCAN relaxation, 2 runs (spin-polarised): 8 s (16 atoms, 4×4×4 k-mesh, 5 steps) and 1.8 min (32 atoms, 64 k-points, 4 steps) on 16 vCPUs.", "r²SCAN single point with band energies, 2 runs (32 atoms, 64 k-points, spin-polarised): 56 s (bands at 4 k-points) and 2.8 min (bands at 72 k-points) on 16 vCPUs (Intel Xeon).", "Together these used 2.7 vCPU-hours."]}}